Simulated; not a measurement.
{"about": "The threshold displacement energy is the least kinetic energy that one atom of a crystal has to be given for a defect to be left behind. It decides which ions and electrons damage the crystal in plasma etching, ion implantation and electron microscopy, and it depends strongly on the direction of the kick.", "case": "Si, bonded to 4 Ge, in SiGe (zinc blende structure), kicked in one direction (about 3° off [1 1 0], 38° from pointing at a bonded neighbour)", "series": ["Displacing Si, bonded to 4 Ge, in SiGe (zinc blende structure), as the kick's direction (indexed in cubic axes) changes", "Displacing an atom A, bonded to 4 X, in crystals AX of the zinc blende structure, with the kick's direction fixed (about 3° off [1 1 0], 38° from pointing at a bonded neighbour), as the crystal changes"], "method": "Born–Oppenheimer molecular dynamics in r²SCAN, in VASP (plane waves to 300 eV, the PAW files Si, Ge, one mean-value k-point, no spin, and Gaussian smearing of 0.1 eV), in a cell of 144 atoms at the lattice constants of r²SCAN. One atom of the relaxed crystal is given the kick, and our own velocity Verlet integrator moves the atoms on VASP's forces. Friction on the half of the atoms that lie farthest from the kick stands in for the rest of the crystal. A trajectory ends once every atom is back on a site of its own element, though not necessarily its first one, or once the damage has stopped changing. What is left is then relaxed, and counts as damage if an atom is still out of place and the cell lies over 0.5 eV above the perfect one. The kick is raised in strides of 20%, or more while no atom gets far, and the first stride that leaves damage is halved. Where an atom first went over 1.8 bonds and came back, at under two thirds of the threshold, the kicks 9.5% on either side are tried too. This ordered crystal stands in for the alloy in chips, which is random.", "limits": "The nuclei are classical and start at rest, with no thermal or zero-point motion, which would blur the threshold. The electrons stay in their lowest state without spin, so excited states and doping play no part. The cell as a whole is neutral, though a vacancy and an interstitial in it can take opposite charges. Damage counts as lasting if it's still there at the end, however small the barrier to its healing, so much of it may not survive at room temperature. A stronger kick doesn't always leave more damage, and a narrow window of damage can be missed between the kicks that were tried, or below them.", "tests_of_the_method": "The cell's size, the friction and the rules for ending a trajectory were tested without DFT, on 180 thresholds in eight classical models of Si, diamond, SiC, GaN, CdTe, quartz and MgO, against longer runs in cells of about 4,000 atoms with no friction, and with the damage relaxed in both. Of the thresholds for any damage, 60% were the same and 86% within 20%, but 8% differed by over a factor of 1.5, and those for a vacancy and an interstitial did about as well. In the same models a search in steps of 9.5% found a lower window of damage in a tenth of the cases, a median 30% lower. The PAW files' errors at short range are from two free atoms' energy in r²SCAN, in VASP at 400 eV, less that with all electrons, in PySCF. Of 24 relaxed vacancy–interstitial pairs that were drawn at random (in Al2O3, AlN, GaAs, Ge, MgO, Si3N4, SiC, SiGe, SiO2), and run for 0.5 ps at about 250 K, 24 lasted. ", "lab_check": "In tetrahedral semiconductors this method passed its check against measurements. It sets r²SCAN's least threshold for a vacancy and an interstitial, over 10 to 16 directions, against one study's least threshold for each atom, as measured by irradiation with electrons: Si in Si, 10.4 against 12.9 eV (−19%, Loferski and Rappaport, Phys. Rev. 111, 432 (1958)); Ge in Ge, 9.52 against 14.5 eV (−34%, Loferski and Rappaport, Phys. Rev. 111, 432 (1958)); C in diamond, 31.1 against 35 eV (−11%, Phys. Rev. B 14, 3690 (1976)); C in SiC (3C), 18 against 21 eV (−14%, Limoge, C. R. Physique 9, 370 (2008)); As in GaAs, 10.4 against 10 eV (+4%, Barry et al., IEEE Trans. Nucl. Sci. 37, 1726 (1990)); P in InP, 10.4 against 8 eV (+30%, Massarani and Bourgoin, Phys. Rev. B 34, 2470 (1986)); Ga in GaN, 23.7 against 19 eV (+25%, IEEE Trans. Nucl. Sci. (2002)). The median error is 19%, against a pass mark of 25%. Of the 13 pairs whose measured values differ by a factor of 1.5 or more, 11 are in the right order, against a mark of 80%, and the error in their log ratios is 32% of those ratios' size, against a mark of 50%. Our rule for an empty site was changed after InP's first results had been seen. That is 7 of the 14 atoms that were planned, and the rest were left out for their cost and their little use in chips. Indium in InP wasn't among them, as its two measurements disagree (3 to 4 eV, and 6.7), but our 10.4 eV is at least 55% over both, and with 6.7 the pairs' order would just miss its mark. Our damage may be among any element and has to last only a picosecond or less, whereas a measurement is put down to one element, and sees only defects that last far longer.", "crystal_in_r²SCAN": {"name": "SiGe (zinc blende structure)", "axes_in_which_directions_are_indexed_Å": {"a": [5.553, 0.0, 0.0], "b": [0.0, 5.553, 0.0], "c": [0.0, 0.0, 5.553]}, "volume_per_atom_Å³": 21.41, "masses_Da": {"Si": 28.08, "Ge": 72.63}, "shortest_distance_between_the_supercell's_images_Å": 16.2, "the_struck_atom's_bonds_Å": {"Ge": [2.4, 2.4, 2.4, 2.4]}, "the_struck_atom's_Bader_charge": 0.37, "mean_Bader_charges": {"Si": 0.37, "Ge": -0.37}}, "direction": {"name": "about 3° off [1 1 0], 38° from pointing at a bonded neighbour", "unit_vector": [0.698, 0.714, -0.051], "atoms_near_its_line": [{"element": "Ge", "ahead_Å": 1.89, "aside_Å": 1.49}, {"element": "Si", "ahead_Å": 3.92, "aside_Å": 0.21}, {"element": "Ge", "ahead_Å": 3.97, "aside_Å": 2.33}, {"element": "Ge", "ahead_Å": 4.01, "aside_Å": 2.26}]}, "threshold_displacement_energy_in_r²SCAN": {"for_any_lasting_damage": {"eV": 19.7, "between_eV": [18.8, 20.6]}, "for_a_vacancy_and_an_interstitial": {"eV": 19.7, "between_eV": [18.8, 20.6]}, "about": "Each is the middle of the two kicks that it lies between. The second needs an empty site: one that is left over when as many sites as possible are each given an atom of their own, within 0.8 of their shortest bond, or 0.65 for an atom of another element that has a nearer site. The second is usually sought up to three times the first, or 153 eV. The first also counts switched bonds and swapped atoms, if they cost over 0.5 eV. Either counts damage among any of the crystal's elements, and not only the struck one."}, "kicks_tried_in_r²SCAN": [{"kick_eV": 6.91, "outcome": "no damage: the crystal healed", "farthest_move_of_the_struck_atom_Å": 2.22, "most_kinetic_energy_of_another_atom_eV": 1.6, "fs": 192, "steps": 54, "drift_in_energy_as_percent_of_the_kick": 0.1}, {"kick_eV": 8.29, "outcome": "no damage: the crystal healed", "farthest_move_of_the_struck_atom_Å": 2.52, "most_kinetic_energy_of_another_atom_eV": 1.6, "fs": 198, "steps": 58, "drift_in_energy_as_percent_of_the_kick": 0.2}, {"kick_eV": 9.95, "outcome": "no damage: the crystal healed", "farthest_move_of_the_struck_atom_Å": 2.84, "most_kinetic_energy_of_another_atom_eV": 1.8, "fs": 210, "steps": 63, "drift_in_energy_as_percent_of_the_kick": 0.2}, {"kick_eV": 11.9, "outcome": "no damage: the crystal healed", "farthest_move_of_the_struck_atom_Å": 3.27, "most_kinetic_energy_of_another_atom_eV": 2.5, "fs": 332, "steps": 95, "drift_in_energy_as_percent_of_the_kick": 0.2}, {"kick_eV": 14.3, "outcome": "not counted as damage, for its low energy, though 1 Ge and 1 Si stayed out of place", "farthest_move_of_the_struck_atom_Å": 5.09, "most_kinetic_energy_of_another_atom_eV": 1.9, "stored_energy_eV": -0.07, "fs": 1262, "steps": 294, "drift_in_energy_as_percent_of_the_kick": 0.3}, {"kick_eV": 17.2, "outcome": "not counted as damage, for its low energy, though 1 Ge and 1 Si stayed out of place", "farthest_move_of_the_struck_atom_Å": 5.41, "most_kinetic_energy_of_another_atom_eV": 2.2, "stored_energy_eV": -0.07, "fs": 1081, "steps": 269, "drift_in_energy_as_percent_of_the_kick": 0.3}, {"kick_eV": 18.8, "outcome": "not counted as damage, for its low energy, though 1 Ge and 1 Si stayed out of place", "farthest_move_of_the_struck_atom_Å": 5.53, "most_kinetic_energy_of_another_atom_eV": 3.0, "stored_energy_eV": -0.07, "fs": 1116, "steps": 295, "drift_in_energy_as_percent_of_the_kick": 0.2}, {"kick_eV": 20.6, "outcome": "damage (empty sites: 1 Si; atoms between sites or sharing one: 1 Ge; atoms on another element's site: 1 Ge and 2 Si)", "farthest_move_of_the_struck_atom_Å": 7.39, "most_kinetic_energy_of_another_atom_eV": 3.8, "stored_energy_eV": 6.88, "fs": 942, "steps": 237, "drift_in_energy_as_percent_of_the_kick": 0.1}], "course_of_the_weakest_damaging_kick_in_r²SCAN": {"kick_eV": 20.6, "columns": ["fs", "the struck atom's distance from its site, Å", "its kinetic energy, eV", "the cell's potential energy, eV"], "rows": [[3.81, 0.45, 19.29, 1.3], [4.79, 0.56, 18.55, 2.03], [7.86, 0.89, 15.55, 4.91], [11.23, 1.22, 13.0, 6.89], [17.22, 1.74, 13.09, 5.29], [24.49, 2.35, 11.23, 6.9], [36.79, 3.24, 8.64, 9.3], [55.46, 4.5, 6.86, 10.27], [82.93, 5.54, 0.64, 12.9], [124.53, 4.53, 0.23, 15.8], [187.96, 4.9, 0.34, 14.85], [275.71, 6.44, 0.18, 11.95], [415.71, 6.81, 0.31, 12.52], [619.42, 7.04, 0.04, 11.38], [932.42, 7.26, 0.18, 9.33]], "highest_potential_energy": {"eV": 16.27, "as_percent_of_the_kick": 79, "fs": 158.2, "the_struck_atom's_distance_from_its_site_Å": 4.57}, "most_kinetic_energy_of_another_atom": {"element": "Ge", "eV": 3.85, "fs": 86.5}, "closest_approaches_Å": {"Ge–Ge": 2.28, "Ge–Si": 1.76, "Si–Si": 2.04}, "error_of_the_PAW_files_for_two_free_atoms_that_close_as_percent_of_the_kick": {"Ge–Si": 0.4}}, "what_it_leaves_in_r²SCAN": {"kick_eV": 20.6, "the_struck_atom_ends": "on a site of Ge, 7.2 Å from its start", "empty_sites": [{"element": "Si", "from_the_struck_atom's_site_Å": 3.93}], "atoms_out_of_place": 4, "those_atoms": [{"atom": "the struck Si (number 0)", "moved_Å": 7.15, "nearest_site": "Ge", "from_that_site_Å": 0.14, "from_the_nearest_empty_site_or_its_periodic_image_Å": 4.61, "neighbours_Å": [["Si", 2.36], ["Si", 2.45], ["Si", 2.45], ["Si", 2.46], ["Ge", 2.52]]}, {"atom": "another Ge (number 23)", "moved_Å": 2.38, "nearest_site": "Ge", "from_that_site_Å": 2.37, "from_the_nearest_empty_site_or_its_periodic_image_Å": 4.72, "neighbours_Å": [["Si", 2.52], ["Ge", 2.54], ["Ge", 2.55], ["Ge", 2.63], ["Si", 2.83], ["Si", 2.83], ["Si", 2.84], ["Si", 2.85]]}, {"atom": "another Ge (number 59)", "moved_Å": 2.2, "nearest_site": "Si", "from_that_site_Å": 0.23, "from_the_nearest_empty_site_or_its_periodic_image_Å": 3.7, "neighbours_Å": [["Ge", 2.45], ["Ge", 2.46], ["Si", 2.46], ["Ge", 2.49]]}, {"atom": "another Si (number 50)", "moved_Å": 2.09, "nearest_site": "Ge", "from_that_site_Å": 0.39, "from_the_nearest_empty_site_or_its_periodic_image_Å": 2.09, "neighbours_Å": [["Si", 2.34], ["Si", 2.4], ["Ge", 2.46]]}], "atoms_that_took_a_like_atom's_site": 0, "stored_energy_eV": 6.88, "stored_as_percent_of_the_kick": 33}, "energies_by_method": {"about": "Single points in VASP, without spin, on the r²SCAN structures from the kick of 20.6 eV, each less the perfect cell's energy in the same method. They show how far the methods agree on the energies behind the threshold, and aren't thresholds themselves.", "potential_energy_of_its_highest_frame": {"r²SCAN": {"eV": 16.27}, "PBEsol": {"eV": 13.24, "percent_over_r²SCAN": -18.6}, "RPBE": {"eV": 13.76, "percent_over_r²SCAN": -15.4}, "HSE06": {"eV": 16.67, "percent_over_r²SCAN": 2.5}, "with_other_settings": {"r²SCAN on four k-points": {"eV": 16.17, "percent_over_r²SCAN": -0.6}}, "the_methods_agree_on_its_sign": true}, "energy_stored_in_the_relaxed_damage": {"r²SCAN": {"eV": 6.88}, "PBEsol": {"eV": 5.36, "percent_over_r²SCAN": -22.1}, "RPBE": {"eV": 5.48, "percent_over_r²SCAN": -20.4}, "HSE06": {"eV": 7.07, "percent_over_r²SCAN": 2.8}, "with_other_settings": {"r²SCAN on four k-points": {"eV": 6.94, "percent_over_r²SCAN": 0.8}}, "the_methods_agree_on_its_sign": true}, "spin": "In r²SCAN, a start from parallel moments on the atoms around the damage finds no lower state with spin."}, "projectiles_from_r²SCAN's_threshold_for_any_damage": {"about": "The least energy with which each could hand a free atom of this element 19.7 eV, in one head-on collision. These aren't a real ion's thresholds: it loses energy on its way in and pushes on several atoms at once, but in a compound can hand on more by way of another element's atom.", "ions_eV": {"H": 147.0, "He": 45.1, "B": 24.5, "F": 20.5, "Ar": 20.3, "As": 24.8, "Xe": 33.9}, "electron_keV": 209.0}, "structures": {"about": "Lengths are in Å, positions are Cartesian, and atoms are counted from 0.", "primitive_cell": {"symbols": ["Si", "Ge"], "cell": [[0.0, 2.7765, 2.7765], [2.7765, 0.0, 2.7765], [2.7765, 2.7765, 0.0]], "positions": [[5.5531, 2.7765, 2.7765], [1.3883, 1.3883, 1.3883]]}, "struck_atom_of_the_primitive_cell": 0, "supercell_in_primitive_vectors": [[-5, 2, 2], [-2, 5, -1], [2, 1, -5]], "struck_atom_of_the_supercell": {"number": 0, "starts_at": [19.436, -8.33, 0.0]}, "supercell_after_the_kick_of_20.6_eV": {"symbols": ["Si", "Ge", "Si", "Ge", "Si", "Ge", "Si", "Ge", "Si", "Ge", "Si", "Ge", "Si", "Ge", "Si", "Ge", "Si", "Ge", "Si", "Ge", "Si", "Ge", "Si", "Ge", "Si", "Ge", "Si", "Ge", "Si", "Ge", "Si", "Ge", "Si", "Ge", "Si", "Ge", "Si", "Ge", "Si", "Ge", "Si", "Ge", "Si", "Ge", "Si", "Ge", "Si", "Ge", "Si", "Ge", "Si", "Ge", "Si", "Ge", "Si", "Ge", "Si", "Ge", "Si", "Ge", "Si", "Ge", "Si", "Ge", "Si", "Ge", "Si", "Ge", "Si", "Ge", "Si", "Ge", "Si", "Ge", "Si", "Ge", "Si", "Ge", "Si", "Ge", "Si", "Ge", "Si", "Ge", "Si", "Ge", "Si", "Ge", "Si", "Ge", "Si", "Ge", "Si", "Ge", "Si", "Ge", "Si", "Ge", "Si", "Ge", "Si", "Ge", "Si", "Ge", "Si", "Ge", "Si", "Ge", "Si", "Ge", "Si", "Ge", "Si", "Ge", "Si", "Ge", "Si", "Ge", "Si", "Ge", "Si", "Ge", "Si", "Ge", "Si", "Ge", "Si", "Ge", "Si", "Ge", "Si", "Ge", "Si", "Ge", "Si", "Ge", "Si", "Ge", "Si", "Ge", "Si", "Ge", "Si", "Ge"], "cell": [[11.1062, -8.3296, -8.3296], [11.1062, -8.3296, 8.3296], [-11.1062, -8.3296, 8.3296]], "positions": [[23.5, -4.23, -4.23], [15.29, -9.7, -1.4], [19.44, -11.1, 2.78], [15.29, -12.49, 1.37], [19.43, -13.89, 5.56], [15.21, -15.27, 4.19], [22.21, -11.1, 5.56], [18.05, -12.52, 4.16], [19.44, -16.67, 8.33], [15.21, -18.02, 6.96], [13.89, -5.56, -2.77], [9.72, -6.94, -4.16], [13.89, -8.33, -0.01], [9.72, -9.72, -1.39], [16.7, -5.54, -0.01], [12.49, -6.94, -1.39], [13.85, -11.14, 2.74], [9.69, -12.49, 1.37], [16.76, -8.25, 2.7], [12.48, -9.71, 1.37], [13.7, -13.99, 5.62], [9.7, -15.3, 4.19], [16.67, -11.14, 5.57], [13.83, -11.15, 5.61], [19.44, -8.33, 5.55], [15.35, -9.65, 4.08], [13.77, -16.61, 8.29], [9.75, -18.06, 6.9], [16.71, -14.0, 8.43], [12.13, -15.17, 7.15], [19.43, -11.11, 8.33], [15.28, -12.65, 7.06], [13.88, -19.44, 11.11], [9.72, -20.82, 9.71], [11.11, -5.55, -0.01], [6.94, -6.97, -1.4], [8.31, -11.1, 2.76], [4.17, -12.5, 1.4], [11.1, -8.31, 2.75], [6.92, -9.71, 1.38], [13.9, -5.55, 2.77], [9.71, -6.92, 1.37], [8.44, -13.82, 5.61], [4.19, -15.27, 4.17], [11.0, -11.13, 5.51], [6.99, -12.5, 4.19], [13.87, -8.29, 5.56], [9.7, -9.68, 4.11], [16.7, -5.55, 5.52], [12.48, -6.93, 4.14], [10.07, -15.11, 9.66], [7.0, -15.22, 6.93], [13.71, -11.23, 8.44], [10.02, -12.66, 7.1], [16.62, -8.35, 8.34], [12.35, -9.64, 7.02], [11.1, -16.64, 11.11], [7.02, -18.02, 9.7], [13.77, -13.85, 11.06], [8.51, -16.52, 8.37], [5.52, -8.33, 2.78], [1.39, -9.71, 1.4], [8.33, -5.56, 2.79], [4.07, -6.97, 1.42], [11.11, -2.79, 2.77], [6.94, -4.16, 1.41], [5.58, -11.11, 5.56], [1.39, -12.49, 4.18], [8.32, -8.33, 5.55], [4.17, -9.73, 4.18], [11.1, -5.54, 5.56], [6.92, -6.94, 4.16], [8.44, -11.17, 8.27], [4.18, -12.49, 6.94], [11.0, -8.25, 8.43], [6.99, -9.75, 6.95], [13.9, -5.55, 8.33], [9.68, -6.91, 6.94], [8.49, -13.9, 11.01], [4.18, -15.25, 9.69], [11.12, -11.1, 11.12], [7.02, -12.51, 9.7], [13.88, -8.33, 11.12], [9.67, -9.74, 9.76], [11.1, -13.88, 13.88], [7.03, -15.23, 12.45], [5.52, -2.79, 2.78], [1.0, -4.4, 1.31], [8.32, -0.01, 2.77], [4.1, -1.43, 1.38], [2.78, -8.34, 5.56], [-1.38, -9.72, 4.17], [5.52, -5.55, 5.54], [1.39, -6.96, 4.18], [8.32, -2.78, 5.56], [4.11, -4.18, 4.14], [2.78, -11.11, 8.33], [-1.39, -12.49, 6.94], [5.58, -8.35, 8.32], [1.39, -9.72, 6.94], [8.3, -5.54, 8.34], [4.18, -6.96, 6.94], [11.11, -2.77, 8.33], [6.92, -4.16, 6.93], [5.59, -11.13, 11.09], [1.39, -12.5, 9.71], [8.31, -8.33, 11.13], [4.19, -9.74, 9.71], [11.1, -5.54, 11.12], [6.92, -6.95, 9.74], [8.32, -11.11, 13.89], [4.18, -12.49, 12.48], [11.11, -8.32, 13.89], [6.92, -9.72, 12.51], [8.3, -13.89, 16.65], [4.19, -15.26, 15.26], [5.57, 2.78, 2.79], [1.4, 1.41, 1.41], [2.78, -2.77, 5.55], [-1.39, -4.14, 4.18], [5.59, 0.02, 5.57], [1.39, -1.38, 4.18], [-0.01, -8.34, 8.32], [-4.17, -9.71, 6.95], [2.79, -5.56, 8.32], [-1.39, -6.94, 6.94], [5.58, -2.74, 8.33], [1.39, -4.17, 6.94], [2.78, -8.35, 11.09], [-1.39, -9.72, 9.72], [5.52, -5.56, 11.13], [1.4, -6.96, 9.7], [2.78, -11.11, 13.87], [-1.39, -12.49, 12.5], [5.51, -8.33, 13.89], [1.39, -9.73, 12.47], [5.52, -11.09, 16.65], [1.4, -12.49, 15.27], [0.0, -2.79, 8.32], [-4.18, -4.16, 6.95], [-0.06, -5.61, 11.07], [-4.18, -6.96, 9.72], [0.04, -8.34, 13.87], [-4.18, -9.73, 12.49]]}}, "run_times": ["r²SCAN relaxation of the crystal's own cell in VASP (2 atoms): 33 s on 16 vCPUs (AMD EPYC).", "r²SCAN relaxation in VASP (144 atoms): 229 s on 32 vCPUs (AMD EPYC).", "a leg of a r²SCAN trajectory in VASP, 18 runs (144 atoms): 276 to 3,676 s each on 32 vCPUs (AMD EPYC, Intel Xeon).", "r²SCAN relaxation after a trajectory, in VASP, 4 runs (144 atoms): 203 to 381 s each on 32 vCPUs (AMD EPYC, Intel Xeon).", "single points in VASP (r²SCAN, PBEsol, RPBE), 3 runs (144 atoms): 121 to 167 s each on 32 vCPUs (AMD EPYC, Intel Xeon).", "single point in VASP (r²SCAN), 4 runs (144 atoms): 239 to 1,127 s each on 32 vCPUs (AMD EPYC, Intel Xeon).", "single points in VASP (r²SCAN, HSE06), 3 runs (144 atoms): 1,211 to 1,704 s each on 32 vCPUs (AMD EPYC).", "r²SCAN single point in VASP, with Bader's charges by critic2 (144 atoms): 173 s on 32 vCPUs (AMD EPYC)."]}